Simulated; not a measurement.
{"formula": "SrPd2Ga2", "space_group": "P4/nmm", "property": "electric field gradients and quadrupole couplings", "method": {"name": "r²SCAN", "program": "our DFT code", "known_error": "In our tests on 74 crystals, 83 quadrupole couplings of various elements lay typically 10% from the measured ones, and within 25% four times in five, though small ones can be far off."}, "notes": ["The gradients are for atoms at rest. Vzz is the tensor's principal value of largest size. A coupling is the size of eQVzz/h, for the isotope's tabulated quadrupole moment Q (Stone, IAEA, INDC(NDS)-0833, 2021). A site's number counts its element's sites in the structure's order."], "caution": "Some of these results are doubtful; see the notes after them.", "values": {"sites": {"Sr": {"Vzz_1e21_V_per_m2": 0.61, "asymmetry": 0.0, "isotope": "87Sr", "quadrupole_coupling_size_MHz": 4.46, "highest_NQR_line_MHz": 0.744}, "Pd1": {"Vzz_1e21_V_per_m2": 8.36, "asymmetry": 0.0, "isotope": "105Pd", "quadrupole_coupling_size_MHz": 133, "highest_NQR_line_MHz": 40.0}, "Pd2": {"Vzz_1e21_V_per_m2": -2.32, "asymmetry": 0.0, "isotope": "105Pd", "quadrupole_coupling_size_MHz": 37.1, "highest_NQR_line_MHz": 11.1}, "Ga1": {"Vzz_1e21_V_per_m2": -0.17, "asymmetry": 0.0, "Vzz_axis": "along c", "isotope": "69Ga", "quadrupole_coupling_size_MHz": 0.69, "highest_NQR_line_MHz": 0.345}, "Ga2": {"Vzz_1e21_V_per_m2": -2.71, "asymmetry": 0.0, "Vzz_axis": "along c (towards a neighbouring Pd)", "isotope": "69Ga", "quadrupole_coupling_size_MHz": 11.2, "highest_NQR_line_MHz": 5.61}}}, "structure": {"origin_choice": 2, "cell": {"a": 4.464, "c": 10.007}, "sites": [["Sr", "2c", 0.25, 0.25, 0.2458], ["Pd", "2a", 0.75, 0.25, 0], ["Pd", "2c", 0.25, 0.25, 0.6269], ["Ga", "2b", 0.75, 0.25, 0.5], ["Ga", "2c", 0.25, 0.25, 0.8804]], "relaxed_in": "r²SCAN", "starting_structure": "a calculated one from the Alexandria database"}, "ground_state": {"method": "r²SCAN", "program": "our DFT code", "energy_above_hull_meV_per_atom": 19, "magnetic_order": "none"}, "notes_on_the_results": {"notes": ["At Ga1, a coarser mesh of k-points changes the gradient by 12%.", "By Löwdin's projections, Ga1's p orbital along the axis of Vzz holds 0.73 electrons, and the two across it 0.68 each on average; Ga2's p orbital along the axis of Vzz holds 0.78 electrons, and the two across it 0.72 each on average. These counts move charge from anions to cations, so they compare only between sites with like neighbours, and to about 0.03 electron. In our tests an imbalance of under 0.2 electron followed the gradient poorly.", "The gradient at Pd1 and Pd2 is what is left of large parts that cancel. In our repeats of gradients over 0.3 × 10²¹ V/m² that passed our other checks, our DFT code's and VASP's sizes differed by over a quarter at 3 of 36 sites of Pd and 12 of 55 of Pt.", "At Sr, Pd1 and Pd2, a coarser mesh of k-points may change the gradient by up to a quarter, or by 0.04 × 10²¹ V/m² where it is small."]}, "run_times": {"this_property": ["Our DFT code, r²SCAN single point with electric field gradients, 2 runs (10 atoms): 11 s (968 k-points) and 12 s (1,960 k-points) on 16 vCPUs (AMD EPYC).", "Our DFT code, r²SCAN single point (10 atoms, 432 k-points): 24 s on 4 vCPUs (AMD EPYC).", "Together these used 7.7 vCPU-minutes."]}}